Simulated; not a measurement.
{"formula": "C5H5N5O5", "space_group": "C2/c", "property": "electric field gradients and quadrupole couplings", "method": {"name": "r²SCAN+rVV10", "program": "dft", "known_error": "In our tests on 74 crystals, 83 quadrupole couplings of various elements lay typically 10% from the measured ones, and within 25% four times in five, though small ones can be far off."}, "notes": ["The gradients are for atoms at rest. Vzz is the tensor's principal value of largest size. A coupling is the size of eQVzz/h, for the isotope's tabulated quadrupole moment Q (Stone, IAEA, INDC(NDS)-0833, 2021). A site's number counts its element's sites in the structure's order.", "Our tests had no ²H, and no ¹⁴N in a molecule. Where water or a CH₃, NH₃ or NH₄ group turns, a measured coupling is an average, and can be far smaller."], "caution": "Some of these results are doubtful; see the notes after them.", "values": {"sites": {"C1": {"Vzz_1e21_V_per_m2": 4.07, "asymmetry": 0.36}, "C2": {"Vzz_1e21_V_per_m2": 2.78, "asymmetry": 0.02}, "C3": {"Vzz_1e21_V_per_m2": -1.9, "asymmetry": 0.52}, "H1": {"Vzz_1e21_V_per_m2": 2.7, "asymmetry": 0.02, "isotope": "2H", "quadrupole_coupling_size_MHz": 0.186, "highest_NQR_line_MHz": 0.141}, "H2": {"Vzz_1e21_V_per_m2": 3.35, "asymmetry": 0.13, "isotope": "2H", "quadrupole_coupling_size_MHz": 0.231, "highest_NQR_line_MHz": 0.181}, "H3": {"Vzz_1e21_V_per_m2": 3.54, "asymmetry": 0.11, "isotope": "2H", "quadrupole_coupling_size_MHz": 0.244, "highest_NQR_line_MHz": 0.19}, "O1": {"Vzz_1e21_V_per_m2": 27.1, "asymmetry": 0.29, "isotope": "17O", "quadrupole_coupling_size_MHz": 16.8, "highest_NQR_line_MHz": 4.95}, "O2": {"Vzz_1e21_V_per_m2": -21.5, "asymmetry": 0.8, "isotope": "17O", "quadrupole_coupling_size_MHz": 13.3, "highest_NQR_line_MHz": 3.64}, "O3": {"Vzz_1e21_V_per_m2": -21.1, "asymmetry": 0.85, "isotope": "17O", "quadrupole_coupling_size_MHz": 13.0, "highest_NQR_line_MHz": 3.53}, "N1": {"Vzz_1e21_V_per_m2": -6.97, "asymmetry": 0.45, "Vzz_axis": "at 90° to its shortest bond (to O)", "isotope": "14N", "quadrupole_coupling_size_MHz": 3.45, "highest_NQR_line_MHz": 2.98}, "N2": {"Vzz_1e21_V_per_m2": -5.76, "asymmetry": 0.61, "Vzz_axis": "at 90° to the line to its nearest atom, an H", "isotope": "14N", "quadrupole_coupling_size_MHz": 2.85, "highest_NQR_line_MHz": 2.57}, "N3": {"Vzz_1e21_V_per_m2": -1.76, "asymmetry": 0.68, "Vzz_axis": "at 61° to its shortest bond (to O)", "isotope": "14N", "quadrupole_coupling_size_MHz": 0.867, "highest_NQR_line_MHz": 0.797}}}, "structure": {"cell": {"a": 14.058, "b": 7.253, "c": 7.407, "beta": 109.36}, "sites": [["C", "4e", 0, 0.1677, 0.25], ["C", "8f", 0.0726, 0.2633, 0.391], ["C", "8f", 0.0757, 0.4593, 0.3887], ["H", "4e", 0, 0.0186, 0.25], ["H", "8f", 0.1307, 0.2921, 0.9787], ["H", "8f", 0.2005, 0.4787, 0.1145], ["O", "4e", 0, 0.7289, 0.25], ["O", "8f", 0.136, 0.0068, 0.0429], ["O", "8f", 0.2105, 0.2476, 0.6635], ["N", "4e", 0, 0.5484, 0.25], ["N", "8f", 0.1418, 0.4291, 0.0059], ["N", "8f", 0.1435, 0.1619, 0.5399]], "relaxed_in": "r²SCAN+rVV10", "starting_structure": "a measured one from the Crystallography Open Database"}, "ground_state": {"method": "r²SCAN+rVV10", "program": "dft", "energy_above_hull_meV_per_atom": 517, "magnetic_order": "none"}, "notes_on_the_results": {"notes": ["By Löwdin's projections, N1's p orbital along the axis of Vzz holds 1.44 electrons, and the two across it 1.10 each on average; N2's p orbital along the axis of Vzz holds 1.59 electrons, and the two across it 1.30 each on average; N3's p orbital along the axis of Vzz holds 1.12 electrons, and the two across it 1.07 each on average. These counts move charge from anions to cations, so they compare only between sites with like neighbours, and to about 0.03 electron. In our tests such counts followed large changes of a gradient, but not always those of about 10%.", "Where the asymmetry is near 1, Vzz's sign and axis say little.", "The remaining notes are on the crystal's structure and ground state.", "Its volume ends 6% smaller than in the measured structure from which it began. The calculation leaves out thermal and zero-point expansion.", "The crystal lies 517 meV per atom above another structure of this formula, a measured one (COD 4002212) in space group C2/c too, made of separate C₃H₃O₃N₃ molecules.", "In our tests on crystals of molecules, so narrow a gap in r²SCAN+rVV10 was typically 25 to 40% narrower than HSE06's, which may itself be too narrow."]}, "run_times": {"this_property": ["r²SCAN+rVV10 single point with electric field gradients (40 atoms, 120 k-points): 21 s on 16 vCPUs (Intel Xeon).", "r²SCAN+rVV10 single point (40 atoms, 120 k-points): 24 s on 16 vCPUs (Intel Xeon).", "Together these used 12 vCPU-minutes."]}}